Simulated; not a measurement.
{"formula": "CH6LiN5O5", "space_group": "P2_1/c", "property": "Bader charges", "method": {"name": "r²SCAN+rVV10, with Bader's analysis of the density", "program": "our DFT code", "known_error": "In our tests on over 100 crystals, our DFT code's and VASP's mean charges of an element differed by 0.01 e in the median, and by about 0.3 e at most, in perchlorates, where our DFT code's match a calculation with all the electrons."}, "notes": ["Sites are numbered by element in the order of the structure's list, and are given only where an element's atoms differ by 0.05 e or more.", "A Bader charge is not an oxidation state: in a salt it's usually smaller, and in an alloy it also counts how the atoms share the space.", "Our own script averages the atoms' charges, and gives any maximum of the density on a bond between two like atoms of a non-metal or metalloid to those atoms.", "The remaining notes are on the crystal's structure and ground state.", "In a crystal of molecules, the gap in r²SCAN+rVV10 was typically 35 to 45% narrower than by G₀W₀ in our tests."], "values": {"mean_charges_e": {"Li": 0.9, "C": 1.46, "O": -0.96, "N": -0.27, "H": 0.64}, "charges_of_unlike_sites_e": {"O1": -1.3, "O2": -1.3, "O3": -1.28, "O4": -0.48, "O5": -0.46, "N1": -0.74, "N2": -0.13, "N3": 0.35, "N4": -0.71, "N5": -0.14}, "mean_basin_volumes_Å3": {"Li": 3.1, "C": 5.5, "O": 17.7, "N": 12.2, "H": 1.8}}, "structure": {"cell": {"a": 7.544, "b": 12.799, "c": 7.144, "beta": 99.14}, "sites": [["Li", "4e", 0.0166, 0.0904, 0.2389], ["C", "4e", 0.4212, 0.1055, 0.3308], ["O", "4e", 0.0779, 0.6318, 0.0349], ["O", "4e", 0.0928, 0.6615, 0.4847], ["O", "4e", 0.0896, 0.0509, 0.7939], ["O", "4e", 0.2431, 0.2404, 0.3887], ["O", "4e", 0.4733, 0.7463, 0.9904], ["N", "4e", 0.2858, 0.0489, 0.2427], ["N", "4e", 0.3652, 0.5359, 0.6879], ["N", "4e", 0.3962, 0.2048, 0.4157], ["N", "4e", 0.4207, 0.5604, 0.1656], ["N", "4e", 0.4592, 0.0289, 0.7578], ["H", "4e", 0.0185, 0.6017, 0.9139], ["H", "4e", 0.0421, 0.0989, 0.8822], ["H", "4e", 0.0933, 0.738, 0.5042], ["H", "4e", 0.2019, 0.605, 0.0599], ["H", "4e", 0.2092, 0.6342, 0.5456], ["H", "4e", 0.2185, 0.0635, 0.8066]], "relaxed_in": "r²SCAN+rVV10", "starting_structure": "a measured one from the Crystallography Open Database"}, "ground_state": {"method": "r²SCAN+rVV10", "program": "our DFT code", "energy_above_hull_meV_per_atom": 331, "magnetic_order": "none"}, "notes_on_the_results": {"notes": ["The remaining notes are on the crystal's structure and ground state.", "Its volume ends 6% smaller than in the measured structure from which it began. The calculation leaves out thermal and zero-point expansion."]}, "run_times": {"this_property": ["Our DFT code, r²SCAN+rVV10 single point with Bader charges (72 atoms, 60 k-points): 53 s on 16 vCPUs (Intel Xeon)."]}}